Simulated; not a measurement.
{"property": "how strain changes a hop's barrier", "host": "In0.5Ga0.5As ordered in (001) planes", "formula": "InGaAs2", "defect": "an interstitial B", "symbol": "B_i", "method": "Plane-wave PAW DFT, in a supercell of 256 sites with one k-point away from Γ, Gaussian smearing of 0.01 eV and no symmetry, at 0 K and without vibrations, dispersion or spin–orbit coupling. The starts are the lowest form and the highest saddle of the lowest path for long-range travel that a search with elastic bands had found in r²SCAN, without strain and with an older build. r²SCAN relaxed the atoms to 0.005 eV/Å without strain, and to 0.01 at each strain of the series. The saddle, to twice those forces, came from a minimum-mode search that tested its curvature and order once but not its ends, and was mostly followed by relaxations across that mode and our own Newton steps along it. HSE06 and PBEsol each moved the atoms again, without strain. Each method has its own lattice and elastic constants, and its cutoff's middle is 450 eV in r²SCAN, 390 eV in HSE06 and 390 eV in PBEsol. Each relaxed cell was searched for lower electronic states. A strained one starts from the unstrained structure and magnetic order, so another form may come lower under strain. Dipoles come from the stress less the perfect supercell's, averaged over the defect's own symmetry. Charged formation energies have Kumagai and Oba's correction, with r²SCAN's static permittivity and its slope in the strain. Their dipoles take the band edge's own slope, in place of the program's estimated offset. A barrier is a plain difference of energies.", "known_error": "This kind missed its check against measurements. The main methods missed five measured migration volumes, all small, by 93% of their mean size on average. Only one was in a host with a gap, germanium, where r²SCAN has the right sign but over twice the size. No saddle's anisotropy was checked. A migration volume can depend on the supercell's size, mostly in oxides and Ge. In r²SCAN a larger supercell changed 13 of 77 migration volumes by over 10% and 0.5 Å³, with a median of 19% among those. Ten of them were among the 32 in oxides, and two among the five in Ge.", "definitions": "Strain and stress are positive in tension. The conventional cell's a lies along x and its b in the plane of x and y, and tensors are listed as xx, yy, zz, yz, xz and xy. The elastic dipole is minus the formation energy's slope in the strain, with the atoms' chemical potentials fixed. The relaxation volume is that energy's slope in the pressure, where 1 Å³ is 6.24 meV/GPa. It's the crystal's change of volume at a fixed number of sites. An atom's listed neighbours are only its nearest, and may leave out bonds that are over about a tenth longer. This ordered cell's [1 0 0] is zinc blende's [1 1 0]. A charged defect's values depend on where its electrons go, and have the Fermi level tied to the valence band's top unless they name the conduction band. Where a strain splits either edge, dipoles and slopes take its mean. The barrier is the saddle's energy over the lowest form's, which needn't lie beside it, and leaves out the defect's formation. The migration dipole is the saddle's less the mean over the lowest form's orientations, and a positive migration volume means that pressure raises the barrier. Under biaxial strain the crystal is a film on the named plane with a free face, and under uniaxial stress a bar along the named direction with free sides, both by linear elasticity. Slopes are for the printed orientation under each equivalent plane or direction. The series takes at each sign the one that lowers the energy most, as if the defect could turn, and does so for the form and the saddle separately, so it gives the easiest copy of this hop, which needn't be enough for long-range travel. The barrier's slopes hold only while a strain splits the lowest form's orientations by less than kT.", "notes": ["This charge needn't be the stable one at a given Fermi level.", "Without strain, one such path runs only within one plane, or any equivalent one, and the search found none as low that spreads further."], "host_crystal": {"space_group": "P-4m2", "a_b_c_Å": {"r²SCAN": [4.153, 4.153, 5.922], "HSE06": [4.16, 4.16, 5.926], "PBEsol": [4.144, 4.144, 5.903]}, "volume_per_atom_Å3": {"r²SCAN": 25.54, "HSE06": 25.64, "PBEsol": 25.35}, "bulk_modulus_GPa": {"r²SCAN": 64, "HSE06": 64, "PBEsol": 61}, "elastic_constants_in_r²SCAN_GPa": {"C11": 118, "C12": 25, "C13": 48, "C33": 99, "C44": 46, "C66": 24}, "band_gap_eV": {"r²SCAN": 0.3, "HSE06": 0.61}, "gap_under_pressure_meV_per_GPa": {"r²SCAN": 96.0, "HSE06": 103.9}}, "lowest_form": {"charge": 1, "net_spin_μB": 0, "structure_in_r²SCAN": {"point_group_within_0.04_Å": "2", "in_words": "One B has 1 Ga at 1.98 Å and 2 As at 2.00 Å, and lies 1.10 Å from a site of Ga, which in the perfect crystal has 4 neighbours at a mean 2.48 Å. One Ga has 1 B at 1.98 Å and 2 As at 2.38 Å, and lies 0.88 Å from a site of Ga, which in the perfect crystal has 4 neighbours at a mean 2.48 Å. The host's other largest moves are As by 0.40 Å, As by 0.40 Å, As by 0.34 Å and As by 0.34 Å.", "nearest_atoms_Å": ["Ga 0.70 -0.70 0.00", "B -0.70 0.70 0.00", "As -2.17 0.20 -1.27", "As -0.20 2.17 1.27", "As 2.50 -0.23 -1.48", "As 0.23 -2.50 1.48"]}, "Bader_charges_and_volumes_in_r²SCAN": "B -0.08 e and 13.8 Å³; Ga +0.68 e and 18.8 Å³; the perfect host's As -0.80 e and 30.9 Å³; the perfect host's Ga +0.78 e and 17.3 Å³; the perfect host's In +0.83 e and 22.9 Å³", "elastic_dipole_eV": {"r²SCAN": [10.8, 10.8, 1.4, -1.8, -1.8, -5.4], "HSE06": [10.7, 10.7, 1.2, -2.0, -2.0, -5.5]}, "relaxation_volume_Å3": {"r²SCAN": 19.6, "HSE06": 19.3}, "relaxation_volume_with_the_Fermi_level_at_the_conduction_band_Å3": {"r²SCAN": 35.0, "HSE06": 36.0}}, "saddle": {"charge": 1, "net_spin_μB": 0, "structure_in_r²SCAN": {"point_group_within_0.04_Å": "mm2", "in_words": "One B has 1 As at 1.84 Å and 2 Ga at 2.14 Å, and lies 0.86 Å from a site of As, which in the perfect crystal has 4 neighbours at a mean 2.55 Å. One As has 1 B at 1.84 Å and 2 In at 2.64 Å, and lies 0.98 Å from a site of As, which in the perfect crystal has 4 neighbours at a mean 2.55 Å. The host's other largest moves are In by 0.51 Å and In by 0.51 Å.", "nearest_atoms_Å": ["As 0.00 0.00 0.92", "B 0.00 0.00 -0.92", "Ga 0.00 2.02 -1.64", "Ga 0.00 -2.02 -1.64", "In -2.47 0.00 1.86", "In 2.47 0.00 1.86"]}, "Bader_charges_and_volumes_in_r²SCAN": "B -0.21 e and 15.8 Å³; As -0.51 e and 30.0 Å³", "elastic_dipole_eV": {"r²SCAN": [10.1, 5.3, 8.7, 0.0, 0.0, 0.0], "HSE06": [10.1, 5.5, 8.5, 0.0, 0.0, 0.0]}, "relaxation_volume_Å3": {"r²SCAN": 20.1, "HSE06": 20.1}, "relaxation_volume_with_the_Fermi_level_at_the_conduction_band_Å3": {"r²SCAN": 35.5, "HSE06": 36.8}}, "hop": {"largest_moves_between_its_ends": "As by (0.0, -1.8, 0.0) Å and B by (0.0, 1.4, 0.0) Å", "barrier_eV": {"r²SCAN": 1.03, "HSE06": 1.12, "PBEsol": 0.98}, "migration_dipole_eV": {"r²SCAN": [-0.7, -5.5, 7.3, 0.0, 0.0, 0.0], "HSE06": [-0.6, -5.3, 7.3, 0.0, 0.0, 0.0], "PBEsol": [-0.7, -5.3, 6.3, 0.0, 0.0, 0.0]}, "migration_volume_Å3": {"r²SCAN": 0.5, "HSE06": 0.8, "PBEsol": -0.1}, "slopes_of_the_barrier": {"meV_per_%_of_biaxial_strain": {"(0 0 1)": {"r²SCAN": 133, "HSE06": 128, "PBEsol": 124}}, "meV_per_%_of_strain_under_uniaxial_stress": {"[1 0 0]": {"r²SCAN": 41, "HSE06": 39, "PBEsol": 32}, "[0 1 0]": {"r²SCAN": 90, "HSE06": 86, "PBEsol": 81}}}, "classical_rates_with_an_assumed_prefactor_of_1e13_per_s": {"at_400_°C": {"log10_of_hops_per_s": {"r²SCAN": 5.3, "HSE06": 4.6, "PBEsol": 5.7}, "factor_at_1_GPa_of_pressure": {"r²SCAN": 0.95, "HSE06": 0.92, "PBEsol": 1.0}, "range_of_the_methods_in_decades": 1.0}}}, "agreement_of_the_methods": "Each of the defect's volumes and slopes has 2 to 3 methods. Of the 8 that aren't close to zero, they differ on the sign of 1 (the migration volume), and their range is a median 5% of the largest size.", "series_in_r²SCAN": {"hydrostatic_pressure": {"volume_change_%": [-1.5, 0.0, 1.5], "pressure_GPa": [1.0, 0.0, -0.92], "lowest_form": {"mean_distance_from_B_to_its_1_nearest_Ga_Å": [1.977, 1.981, 1.986]}, "saddle": {"mean_distance_from_B_to_its_1_nearest_As_Å": [1.84, 1.843, 1.845]}, "barrier_eV": [1.037, 1.034, 1.031]}, "biaxial_strain_on_(0 0 1)": {"strain_%": [-2.0, -1.0, 0.0, 1.0, 2.0], "stress_GPa": [-2.09, -1.0, 0.0, 0.94, 1.8], "volume_change_per_unit_strain": 1.04, "lowest_form": {"mean_distance_from_B_to_its_1_nearest_Ga_Å": [1.97, 1.976, 1.981, 1.987, 1.993]}, "saddle": {"mean_distance_from_B_to_its_1_nearest_As_Å": [1.839, 1.841, 1.843, 1.845, 1.847]}, "barrier_eV": [0.761, 0.899, 1.034, 1.165, 1.291]}, "uniaxial_stress_along_[1 0 0]_unless_another_is_named": {"strain_%": [-1.0, 0.0, 1.0], "stress_GPa": [-0.98, 0.0, 0.93], "volume_change_per_unit_strain": 0.51, "lowest_form": {"mean_distance_from_B_to_its_1_nearest_Ga_Å": [1.979, 1.981, 1.984]}, "saddle": {"direction": ["[0 1 0]", null, "[1 0 0]"], "mean_distance_from_B_to_its_1_nearest_As_Å": [1.842, 1.843, 1.844]}, "barrier_eV": [0.948, 1.034, 1.078]}}, "run_times": ["r²SCAN relaxation and search for lower states of the perfect supercell, in the DFT code (256 atoms): 312 s on 32 vCPUs (AMD EPYC).", "r²SCAN relaxation and search for lower states, in the DFT code (257 atoms): 584 s on 32 vCPUs (AMD EPYC).", "r²SCAN relaxations and searches for lower states under strain of the perfect supercell, in the DFT code, 4 runs (256 atoms): 576 to 941 s each on 32 vCPUs (AMD EPYC).", "r²SCAN relaxations and searches for lower states under strain, in the DFT code (257 atoms): 3,816 s on 32 vCPUs (AMD EPYC).", "r²SCAN saddle search and search for lower states, in the DFT code (257 atoms): 1,762 s on 32 vCPUs (AMD EPYC).", "r²SCAN saddle searches and searches for lower states under strain, in the DFT code (257 atoms): 3,364 s on 32 vCPUs (AMD EPYC).", "HSE06 relaxation and search for lower states of the perfect supercell, in the DFT code (256 atoms): 104 s on one H200.", "HSE06 relaxation and search for lower states, in the DFT code (257 atoms): 116 s on one H100.", "HSE06 saddle search and search for lower states, in the DFT code (257 atoms): 116 s on one H200.", "PBEsol relaxation and search for lower states of the perfect supercell, in the DFT code (256 atoms): 207 s on 32 vCPUs (AMD EPYC).", "PBEsol relaxation and search for lower states, in the DFT code (257 atoms): 257 s on 32 vCPUs (AMD EPYC).", "PBEsol saddle search and search for lower states, in the DFT code (257 atoms): 255 s on 32 vCPUs (AMD EPYC)."]}